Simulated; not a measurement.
{"formula": "Ca5MgGa4", "space_group": "P4/mmm", "property": "plasma frequency and Fermi velocity", "method": {"name": "r²SCAN", "program": "The DFT code and BoltzTraP2 26.3.1", "known_error": "In our tests on 28 metals, its plasma frequencies missed the measured ones by 13% in the median and were mostly too high, most of all in the magnets Fe and FeSn, at 1.7 and 2.6 times the measured."}, "notes": ["BoltzTraP2 interpolated the bands from 546 irreducible k-points. The sums over the Fermi surface are at 300 K, without spin–orbit coupling. The plasma frequency is Drude's, unscreened. All electrons are taken to have one mean free path λ, which isn't calculated. Correlations that make electrons heavier are left out."], "values": {"plasma_frequency_eV": 5.26, "rms_fermi_velocity_1e5_m_per_s": 7.5, "resistivity_times_mean_free_path_1e-16_ohm_m2": 14.1, "lowest_plasma_frequency_eV": 4.63, "highest_plasma_frequency_eV": 5.55, "resistivity_times_mean_free_path_along_best_axis_1e-16_ohm_m2": 13.0, "resistivity_times_mean_free_path_along_worst_axis_1e-16_ohm_m2": 16.7}, "structure": {"cell": {"a": 3.668, "c": 19.007}, "sites": [["Ca", "1a", 0, 0, 0], ["Ca", "2g", 0, 0, 0.1909], ["Ca", "2g", 0, 0, 0.3801], ["Mg", "1d", 0.5, 0.5, 0.5], ["Ga", "2h", 0.5, 0.5, 0.0948], ["Ga", "2h", 0.5, 0.5, 0.2881]], "relaxed_in": "r²SCAN", "starting_structure": "a calculated one from the Alexandria database"}, "ground_state": {"method": "r²SCAN", "program": "dft", "energy_above_hull_meV_per_atom": 59, "magnetic_order": "none"}, "notes_on_the_results": {"notes": ["The plasma frequency is 5.55 eV in the ab plane and 4.63 along c, with a root mean square of 5.26. On their own k-mesh, these sums have 0.48 states per eV and atom at the Fermi level.", "The resistivity times λ is 13.0 × 10⁻¹⁶ Ω m² in the ab plane and 16.7 along c, with a harmonic mean of 14.1."]}, "run_times": {"this_property": ["r²SCAN single point with band energies (10 atoms, 162 k-points, bands at 45 k-points): 27 s on 4 vCPUs (Intel Xeon).", "r²SCAN single point with band energies, 6 runs (10 atoms, 162 k-points): from 11 s (bands at 102 k-points) to 22 s (bands at 320 k-points) on 16 vCPUs (AMD EPYC), summing to 1.8 min.", "BoltzTraP2, band interpolation and Boltzmann transport, 4 runs (10 atoms): from 15 s (10 bands, 546 irreducible k-points) to 17 s (10 bands, 102 irreducible k-points) on 4 vCPUs (AMD EPYC), summing to 64 s.", "Together these used 35 vCPU-minutes."]}}